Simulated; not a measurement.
{"formula": "VPd5Pt6", "space_group": "Cmmm", "property": "optical response and colour of a metal", "method": {"name": "r²SCAN", "program": "dft", "known_error": "In our tests on 21 metals, its reflectance near 633 nm missed the measured one by 4 percentage points in the median, but by 19 to 28 in copper, TiN and AuAl₂, and in an earlier test by 38 in VN."}, "notes": ["The spectrum is that of independent particles, without local fields or spin–orbit coupling. The free electrons' damping isn't calculated, but taken as 0.1 eV. The transitions between bands are smeared by 0.1 eV, and their lifetimes, which would smooth peaks and dips, are left out.", "A reflectance is a flat surface's at normal incidence, and the colour is that of its mirror reflection in daylight. They and ε are means over polarisations. The film is free-standing and has that mean ε, and the sunlight is AM1.5G. The sphere is far smaller than the wavelength, and a value for a range is a mean over photon energy.", "The lowest plasmon is taken as the first energy at which ε₁ rises through zero with an ε₂ under 2, or under 5 if that zero is sharp."], "values": {"unscreened_plasma_energy_of_free_electrons_eV": 4.7, "least_unscreened_plasma_energy_over_polarisations_eV": 4.18, "polarisation_of_plasmon_and_onset": "along a", "lowest_plasmon_eV": null, "interband_onset_eV": null, "reflectance_percent": {"450 nm": 72, "550 nm": 75, "633 nm": 77, "650 nm": 77}, "permittivity_at_633_nm": {"ε1": -25, "ε2": 29}, "interband_ε2": {"0.5 eV": 153, "0.75 eV": 108, "1 eV": 92, "1.25 eV": 59, "1.5 eV": 45, "2 eV": 27, "3 eV": 12, "5 eV": 4.5}, "plasmonic_quality_−ε1/ε2_at_633_nm": 0.88, "colour_CIELAB": {"L*": 90, "a*": 0, "b*": 2, "C*": 2}, "sunlight_absorbed_by_an_opaque_piece_percent": 23, "daylight_through_a_10_nm_film_percent": 14, "width_of_hyperbolic_range_eV": 0.0, "absorption_of_a_small_sphere_in_water_um2_per_um3": {"400 to 700 nm": 9.6, "700 to 1350 nm": 2.1}, "mean_interband_ε2_from_800_to_2500_nm": 87}, "structure": {"cell": {"a": 3.866, "b": 11.727, "c": 7.86}, "sites": [["V", "2a", 0, 0, 0], ["Pd", "2d", 0, 0, 0.5], ["Pd", "4i", 0, 0.3361, 0], ["Pd", "4j", 0, 0.3346, 0.5], ["Pt", "4l", 0, 0.5, 0.2366], ["Pt", "8n", 0, 0.1644, 0.2453]], "relaxed_in": "r²SCAN", "starting_structure": "a guess, made by putting other elements into another crystal's structure, and relaxing or resizing it with learned potentials"}, "ground_state": {"method": "r²SCAN", "program": "dft", "energy_above_hull_meV_per_atom": 0, "magnetic_order": "none"}, "notes_on_the_results": {"notes": ["The free electrons' plasma energy is 4.70 eV (5.1 along a, 4.8 along b and 4.2 along c). The plasmon is given for light polarised along a, where the crystal conducts best. That polarisation's ε₁ first rises through zero at 8.21 eV, but with an ε₂ of 2.6 that is too damped to count as a plasmon. With such a loss a zero counts only if its width is under a fifth of its energy, and this one's width is 3.64 eV. That polarisation has no plasmon up to 24 eV.", "For light polarised along a, the ε₂ of the transitions between bands is already over 1 at 0.3 eV, the lowest energy that is looked at, so no onset is given.", "The absorption of a small sphere of it in water has no strong, clear peak between 0.5 and 5 eV, but rises to 118 μm² per μm³ by 5 eV. The sphere's plasmon needs ε₁ near −3.5 and a small ε₂.", "From 7.79 eV to 8 eV, the highest that is looked at, ε₁ is negative for one polarisation and positive for another. But to count as hyperbolic it has to be larger in size than ε₂ in both, and no such range is 0.05 eV wide. Within that stretch it comes nearest at 7.99 eV, where ε is −0.24 + 2.8i along a, −0.14 + 2.8i along b and 0.15 + 2.8i along c."]}, "run_times": {"this_property": ["r²SCAN single point with independent-particle optics (12 atoms, 324 k-points, 223 bands, k·p interpolation between the k-points): 6.0 min on 4 vCPUs (AMD EPYC)."]}}